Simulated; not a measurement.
{"material": "amorphous Zn₀.₆Ti₀.₄O₁.₀₂N₀.₂₅ on 4H-SiC", "family": "amorphous insulators on GaN and silicon carbide", "design": {"channel": "4H-SiC", "host": "Zn", "guest": "Ti", "share": 0.4, "nitrogen": 0.2}, "what": "one periodic stack of amorphous Zn₀.₆Ti₀.₄O₁.₀₂N₀.₂₅ and 4H-SiC(0001), with two interfaces", "formula": "Ti20Zn30C120H24N14O61Si120", "method": "Quenched from the melt with the learned potential PET-MAD, and partly relaxed in r²SCAN with the channel's inner planes held. The barriers use this stack's line-up, HSE06 edges for the channel, and dielectric-dependent PBE0 edges for the vibrating glass. The channel is two mirrored halves, whose backs are capped with hydrogen and face each other across a gap.", "check_against_measurements": {"summary": "Barriers for holes were compared with 18 photoemission values from three groups, mostly of simple oxides on GaN. A change of insulator within one group's values was 0.63 eV off, against 1.03 eV for predicting no change, but among the metal oxides alone it was hardly better than predicting no change. Barriers for electrons failed the same check (1.6 eV off, no better than no change), and oxynitrides, the interface's own dipole and the other properties are unchecked.", "properties": {"barrier for holes": {"bar": "missed, with an error in a change of 0.63 eV, where 0.5 was allowed and predicting no change gives 1.03", "least_change_taken_as_resolved": "0.65 eV"}}, "failed": {"barrier for electrons": "an error in a change of 1.63 eV, against a bar of 0.50 and 1.60 for predicting no change"}}, "known_limit": "Against 12 measured cases on GaN and SiC, ten of this method's conduction edges were within about 0.8 eV, as often high as low. MgO's was about 3 eV too low, and that of an oxide of Al and Ti 1.5 eV too high. So a change in the barrier for electrons between insulators was no better than predicting none.", "caveats": ["By our own rule, a cell is partly crystallised if its cations' strongest Bragg peak is over half a perfect crystal's. Glassy ones have 0.15 to 0.4 of it, and some lie between.", "The hybrid's gaps of these glasses can miss those of real films by about 2 eV either way. Silica's is 9.9 eV against a measured 8.9 (Afanas'ev and Stesmans, 2000), and MgO's barriers on GaN are 2.3 eV for holes and 0.1 for electrons, against a measured 1.2 and 2.8 (Supardan and colleagues, 2019)."], "quench_ps": 14.1, "partly_crystallised": false, "strongest_bragg_peak_of_the_cations": 0.285, "barriers_ev": {"electrons": 0.041, "holes": 0.809}, "r2scan_gap_at_one_k_point_ev": 0.018, "largest_force_left_ev_angstrom": 0.258, "structure_from_learned_potential": {"lattice_angstrom": [[9.228, 5.328, 0.0], [-9.228, 5.328, 0.0], [0.0, 0.0, 45.37]], "sites_fractional": [["Si", 0.0009, 0.5036, 0.6062], ["Si", 0.1658, 0.8369, 0.6039], ["Si", 0.9999, 0.0031, 0.6037], ["Si", 0.1664, 0.3365, 0.6051], ["Si", 0.3345, 0.6692, 0.6041], ["Si", 0.3328, 0.1669, 0.6042], ["Si", 0.4983, 0.5026, 0.604], ["Si", 0.6652, 0.8306, 0.6036], ["Si", 0.4989, 0.002, 0.6032], ["Si", 0.666, 0.3336, 0.6036], ["Si", 0.8333, 0.6672, 0.6051], ["Si", 0.8396, 0.1729, 0.6032], ["C", 0.1672, 0.6697, 0.5909], ["C", 0.333, 0.0013, 0.5896], ["C", 0.1671, 0.1699, 0.5903], ["C", 0.3327, 0.5018, 0.5903], ["C", 0.4998, 0.8353, 0.5899], ["C", 0.4993, 0.3354, 0.5905], ["C", 0.6663, 0.6653, 0.59], ["C", 0.8329, 0.0007, 0.59], ["C", 0.6674, 0.1678, 0.59], ["C", 0.8335, 0.5004, 0.5906], ["C", 0.999, 0.8352, 0.5902], ["C", 0.0039, 0.3396, 0.59], ["Si", 0.1665, 0.6669, 0.5491], ["Si", 0.3331, 0.0, 0.5484], ["Si", 0.1666, 0.1674, 0.5488], ["Si", 0.3329, 0.5001, 0.5487], ["Si", 0.4998, 0.8336, 0.5485], ["Si", 0.4999, 0.3339, 0.5488], ["Si", 0.6667, 0.6661, 0.5486], ["Si", 0.8332, 0.9999, 0.5486], ["Si", 0.6668, 0.1669, 0.5485], ["Si", 0.8335, 0.5, 0.5491], ["Si", 0.9996, 0.8335, 0.5487], ["Si", 0.001, 0.3349, 0.5488], ["C", 0.1667, 0.5, 0.5348], ["C", 0.3333, 0.8333, 0.5348], ["C", 0.1667, 1.0, 0.5348], ["C", 0.3333, 0.3333, 0.5348], ["C", 0.5, 0.6667, 0.5348], ["C", 0.5, 0.1667, 0.5348], ["C", 0.6667, 0.5, 0.5348], ["C", 0.8333, 0.8333, 0.5348], ["C", 0.6667, 1.0, 0.5348], ["C", 0.8333, 0.3333, 0.5348], ["C", 0.0, 0.6667, 0.5348], ["C", 0.0, 0.1667, 0.5348], ["Si", 0.1667, 0.5, 0.493], ["Si", 0.3333, 0.8333, 0.493], ["Si", 0.1667, 1.0, 0.493], ["Si", 0.3333, 0.3333, 0.493], ["Si", 0.5, 0.6667, 0.493], ["Si", 0.5, 0.1667, 0.493], ["Si", 0.6667, 0.5, 0.493], ["Si", 0.8333, 0.8333, 0.493], ["Si", 0.6667, 1.0, 0.493], ["Si", 0.8333, 0.3333, 0.493], ["Si", 0.0, 0.6667, 0.493], ["Si", 0.0, 0.1667, 0.493], ["C", 0.1667, 0.6667, 0.4791], ["C", 0.3333, 0.0, 0.4791], ["C", 0.1667, 0.1667, 0.4791], ["C", 0.3333, 0.5, 0.4791], ["C", 0.5, 0.8333, 0.4791], ["C", 0.5, 0.3333, 0.4791], ["C", 0.6667, 0.6667, 0.4791], ["C", 0.8333, 0.0, 0.4791], ["C", 0.6667, 0.1667, 0.4791], ["C", 0.8333, 0.5, 0.4791], ["C", 0.0, 0.8333, 0.4791], ["C", 0.0, 0.3333, 0.4791], ["Si", 0.1667, 0.6667, 0.4375], ["Si", 0.3333, 0.0, 0.4375], ["Si", 0.1667, 0.1667, 0.4375], ["Si", 0.3333, 0.5, 0.4375], ["Si", 0.5, 0.8333, 0.4375], ["Si", 0.5, 0.3333, 0.4375], ["Si", 0.6667, 0.6667, 0.4375], ["Si", 0.8333, 0.0, 0.4375], ["Si", 0.6667, 0.1667, 0.4375], ["Si", 0.8333, 0.5, 0.4375], ["Si", 0.0, 0.8333, 0.4375], ["Si", 0.0, 0.3333, 0.4375], ["C", 1.0, 0.5, 0.4238], ["C", 0.1667, 0.8333, 0.4238], ["C", 0.0, 0.0, 0.4238], ["C", 0.1667, 0.3333, 0.4238], ["C", 0.3333, 0.6667, 0.4238], ["C", 0.3333, 0.1667, 0.4238], ["C", 0.5, 0.5, 0.4238], ["C", 0.6667, 0.8333, 0.4238], ["C", 0.5, 1.0, 0.4238], ["C", 0.6667, 0.3333, 0.4238], ["C", 0.8333, 0.6667, 0.4238], ["C", 0.8333, 0.1667, 0.4238], ["Si", 1.0, 0.5, 0.382], ["Si", 0.1667, 0.8333, 0.382], ["Si", 0.0, 0.0, 0.382], ["Si", 0.1667, 0.3333, 0.382], ["Si", 0.3333, 0.6667, 0.382], ["Si", 0.3333, 0.1667, 0.382], ["Si", 0.5, 0.5, 0.382], ["Si", 0.6667, 0.8333, 0.382], ["Si", 0.5, 1.0, 0.382], ["Si", 0.6667, 0.3333, 0.382], ["Si", 0.8333, 0.6667, 0.382], ["Si", 0.8333, 0.1667, 0.382], ["C", 0.1667, 0.6667, 0.3681], ["C", 0.3333, 0.0, 0.3681], ["C", 0.1667, 0.1667, 0.3681], ["C", 0.3333, 0.5, 0.3681], ["C", 0.5, 0.8333, 0.3681], ["C", 0.5, 0.3333, 0.3681], ["C", 0.6667, 0.6667, 0.3681], ["C", 0.8333, 0.0, 0.3681], ["C", 0.6667, 0.1667, 0.3681], ["C", 0.8333, 0.5, 0.3681], ["C", 0.0, 0.8333, 0.3681], ["C", 0.0, 0.3333, 0.3681], ["H", 0.1667, 0.6667, 0.3445], ["H", 0.3333, 0.0, 0.3445], ["H", 0.1667, 0.1667, 0.3445], ["H", 0.3333, 0.5, 0.3445], ["H", 0.5, 0.8333, 0.3445], ["H", 0.5, 0.3333, 0.3445], ["H", 0.6667, 0.6667, 0.3445], ["H", 0.8333, 0.0, 0.3445], ["H", 0.6667, 0.1667, 0.3445], ["H", 0.8333, 0.5, 0.3445], ["H", 0.0, 0.8333, 0.3445], ["H", 0.0, 0.3333, 0.3445], ["Si", 0.002, 0.5006, 0.0011], ["Si", 0.1648, 0.8323, 0.0002], ["Si", 0.9974, 0.9989, 0.9995], ["Si", 0.1656, 0.3353, 0.0006], ["Si", 0.3333, 0.6713, 0.0002], ["Si", 0.3291, 0.1654, 0.9992], ["Si", 0.4958, 0.4999, 0.9992], ["Si", 0.6631, 0.8374, 0.9991], ["Si", 0.4992, 0.008, 0.0006], ["Si", 0.6709, 0.3347, 0.9983], ["Si", 0.8327, 0.6679, 0.0003], ["Si", 0.8337, 0.1684, 0.9983], ["C", 0.167, 0.6683, 0.0145], ["C", 0.3301, 0.0007, 0.0142], ["C", 0.1642, 0.1669, 0.0139], ["C", 0.3327, 0.503, 0.014], ["C", 0.499, 0.8386, 0.0137], ["C", 0.5001, 0.3336, 0.0121], ["C", 0.6641, 0.6682, 0.0131], ["C", 0.8315, 0.0005, 0.0131], ["C", 0.6682, 0.1697, 0.0139], ["C", 0.8335, 0.5014, 0.0137], ["C", 0.9989, 0.8335, 0.014], ["C", 0.9989, 0.3329, 0.0143], ["Si", 0.1669, 0.667, 0.0557], ["Si", 0.3326, 0.0002, 0.0555], ["Si", 0.1662, 0.1665, 0.0553], ["Si", 0.3333, 0.5006, 0.0554], ["Si", 0.5001, 0.8344, 0.0553], ["Si", 0.5002, 0.3333, 0.0546], ["Si", 0.6661, 0.667, 0.055], ["Si", 0.833, 0.0002, 0.0549], ["Si", 0.6673, 0.1674, 0.0552], ["Si", 0.833, 0.4998, 0.0553], ["Si", 0.9999, 0.8335, 0.0554], ["Si", 0.9995, 0.3327, 0.0555], ["C", 0.1667, 0.5, 0.0693], ["C", 0.3333, 0.8333, 0.0693], ["C", 0.1667, 1.0, 0.0693], ["C", 0.3333, 0.3333, 0.0693], ["C", 0.5, 0.6667, 0.0693], ["C", 0.5, 0.1667, 0.0693], ["C", 0.6667, 0.5, 0.0693], ["C", 0.8333, 0.8333, 0.0693], ["C", 0.6667, 1.0, 0.0693], ["C", 0.8333, 0.3333, 0.0693], ["C", 0.0, 0.6667, 0.0693], ["C", 0.0, 0.1667, 0.0693], ["Si", 0.1667, 0.5, 0.111], ["Si", 0.3333, 0.8333, 0.111], ["Si", 0.1667, 1.0, 0.111], ["Si", 0.3333, 0.3333, 0.111], ["Si", 0.5, 0.6667, 0.111], ["Si", 0.5, 0.1667, 0.111], ["Si", 0.6667, 0.5, 0.111], ["Si", 0.8333, 0.8333, 0.111], ["Si", 0.6667, 1.0, 0.111], ["Si", 0.8333, 0.3333, 0.111], ["Si", 0.0, 0.6667, 0.111], ["Si", 0.0, 0.1667, 0.111], ["C", 0.1667, 0.6667, 0.1249], ["C", 0.3333, 0.0, 0.1249], ["C", 0.1667, 0.1667, 0.1249], ["C", 0.3333, 0.5, 0.1249], ["C", 0.5, 0.8333, 0.1249], ["C", 0.5, 0.3333, 0.1249], ["C", 0.6667, 0.6667, 0.1249], ["C", 0.8333, 0.0, 0.1249], ["C", 0.6667, 0.1667, 0.1249], ["C", 0.8333, 0.5, 0.1249], ["C", 0.0, 0.8333, 0.1249], ["C", 0.0, 0.3333, 0.1249], ["Si", 0.1667, 0.6667, 0.1665], ["Si", 0.3333, 0.0, 0.1665], ["Si", 0.1667, 0.1667, 0.1665], ["Si", 0.3333, 0.5, 0.1665], ["Si", 0.5, 0.8333, 0.1665], ["Si", 0.5, 0.3333, 0.1665], ["Si", 0.6667, 0.6667, 0.1665], ["Si", 0.8333, 0.0, 0.1665], ["Si", 0.6667, 0.1667, 0.1665], ["Si", 0.8333, 0.5, 0.1665], ["Si", 0.0, 0.8333, 0.1665], ["Si", 0.0, 0.3333, 0.1665], ["C", 1.0, 0.5, 0.1802], ["C", 0.1667, 0.8333, 0.1802], ["C", 0.0, 0.0, 0.1802], ["C", 0.1667, 0.3333, 0.1802], ["C", 0.3333, 0.6667, 0.1802], ["C", 0.3333, 0.1667, 0.1802], ["C", 0.5, 0.5, 0.1802], ["C", 0.6667, 0.8333, 0.1802], ["C", 0.5, 1.0, 0.1802], ["C", 0.6667, 0.3333, 0.1802], ["C", 0.8333, 0.6667, 0.1802], ["C", 0.8333, 0.1667, 0.1802], ["Si", 1.0, 0.5, 0.222], ["Si", 0.1667, 0.8333, 0.222], ["Si", 0.0, 0.0, 0.222], ["Si", 0.1667, 0.3333, 0.222], ["Si", 0.3333, 0.6667, 0.222], ["Si", 0.3333, 0.1667, 0.222], ["Si", 0.5, 0.5, 0.222], ["Si", 0.6667, 0.8333, 0.222], ["Si", 0.5, 1.0, 0.222], ["Si", 0.6667, 0.3333, 0.222], ["Si", 0.8333, 0.6667, 0.222], ["Si", 0.8333, 0.1667, 0.222], ["C", 0.1667, 0.6667, 0.2359], ["C", 0.3333, 0.0, 0.2359], ["C", 0.1667, 0.1667, 0.2359], ["C", 0.3333, 0.5, 0.2359], ["C", 0.5, 0.8333, 0.2359], ["C", 0.5, 0.3333, 0.2359], ["C", 0.6667, 0.6667, 0.2359], ["C", 0.8333, 0.0, 0.2359], ["C", 0.6667, 0.1667, 0.2359], ["C", 0.8333, 0.5, 0.2359], ["C", 0.0, 0.8333, 0.2359], ["C", 0.0, 0.3333, 0.2359], ["H", 0.1667, 0.6667, 0.2595], ["H", 0.3333, 0.0, 0.2595], ["H", 0.1667, 0.1667, 0.2595], ["H", 0.3333, 0.5, 0.2595], ["H", 0.5, 0.8333, 0.2595], ["H", 0.5, 0.3333, 0.2595], ["H", 0.6667, 0.6667, 0.2595], ["H", 0.8333, 0.0, 0.2595], ["H", 0.6667, 0.1667, 0.2595], ["H", 0.8333, 0.5, 0.2595], ["H", 0.0, 0.8333, 0.2595], ["H", 0.0, 0.3333, 0.2595], ["Zn", 0.6955, 0.3319, 0.7159], ["N", 0.1871, 0.5925, 0.7441], ["O", 0.9818, 0.9093, 0.7938], ["O", 0.4192, 0.9107, 0.7378], ["Zn", 0.6838, 0.0059, 0.6525], ["O", 0.7813, 0.7501, 0.7515], ["O", 0.7227, 0.3429, 0.9081], ["O", 0.8348, 0.1748, 0.963], ["O", 0.108, 0.9342, 0.9106], ["O", 0.6415, 0.0485, 0.916], ["Zn", 0.5707, 0.9243, 0.8358], ["Ti", 0.1575, 0.0126, 0.6677], ["N", 0.1993, 0.3599, 0.7866], ["N", 0.7009, 0.9184, 0.8027], ["Zn", 0.292, 0.9884, 0.9374], ["O", 0.5553, 0.4194, 0.8626], ["Ti", 0.3687, 0.2761, 0.854], ["O", 0.1672, 0.3395, 0.6415], ["Ti", 0.9844, 0.6603, 0.6682], ["O", 0.494, 0.0238, 0.9647], ["O", 0.1651, 0.8452, 0.6401], ["O", 0.4154, 0.8062, 0.8021], ["O", 0.674, 0.647, 0.9065], ["Ti", 0.1043, 0.4677, 0.775], ["O", 0.1507, 0.1627, 0.6855], ["Ti", 0.8945, 0.4242, 0.9317], ["N", 0.0022, 0.5133, 0.6439], ["O", 0.9969, 0.3128, 0.6951], ["O", 0.6671, 0.4144, 0.7493], ["O", 0.6887, 0.3341, 0.9623], ["Zn", 0.8205, 0.8307, 0.6674], ["O", 0.4909, 0.0547, 0.8427], ["Ti", 0.9756, 0.1644, 0.6712], ["O", 0.0167, 0.0807, 0.7451], ["Zn", 0.6163, 0.6839, 0.7811], ["Zn", 0.161, 0.5092, 0.6689], ["O", 0.1749, 0.3387, 0.9648], ["O", 0.1792, 0.7026, 0.6895], ["N", 0.8061, 0.0094, 0.6896], ["Ti", 0.2429, 0.7715, 0.816], ["O", 0.5101, 0.742, 0.7511], ["O", 0.4897, 0.507, 0.6409], ["O", 0.9935, 0.0879, 0.8423], ["Ti", 0.1264, 0.3766, 0.8877], ["O", 0.4365, 0.1371, 0.9097], ["O", 0.3417, 0.6712, 0.6403], ["Zn", 0.6623, 0.6723, 0.9473], ["O", 0.3398, 0.8447, 0.9139], ["O", 0.2566, 0.7778, 0.855], ["N", 0.854, 0.1817, 0.6402], ["Ti", 0.3624, 0.6968, 0.7244], ["O", 0.1598, 0.8243, 0.9639], ["Ti", 0.9662, 0.8937, 0.7545], ["O", 0.3369, 0.6797, 0.964], ["O", 0.7706, 0.4311, 0.8141], ["Zn", 0.5034, 0.8701, 0.9403], ["O", 0.8295, 0.6712, 0.9641], ["Zn", 0.1545, 0.1673, 0.9455], ["Zn", 0.6649, 0.4719, 0.8969], ["Ti", 0.5128, 0.6744, 0.6686], ["O", 0.0338, 0.3866, 0.8527], ["O", 0.804, 0.7812, 0.8476], ["Zn", 0.9273, 0.1972, 0.7347], ["O", 0.243, 0.0816, 0.8628], ["Zn", 0.3481, 0.9784, 0.8775], ["Zn", 0.3313, 0.8355, 0.6629], ["Zn", 0.8409, 0.3346, 0.6642], ["O", 0.5734, 0.1107, 0.7843], ["O", 0.0105, 0.8529, 0.685], ["N", 0.8381, 0.6661, 0.6425], ["O", 0.6559, 0.3239, 0.64], ["Ti", 0.7184, 0.8005, 0.8815], ["O", 0.556, 0.8082, 0.8695], ["Ti", 0.6453, 0.004, 0.7091], ["Zn", 0.6245, 0.4754, 0.8215], ["Zn", 0.3544, 0.7122, 0.8829], ["O", 0.0054, 0.0125, 0.64], ["O", 0.0937, 0.5847, 0.8048], ["O", 0.0128, 0.5031, 0.9657], ["Zn", 0.0405, 0.6198, 0.7246], ["O", 0.3156, 0.1545, 0.9633], ["Zn", 0.3233, 0.5042, 0.9427], ["Ti", 0.429, 0.1019, 0.8088], ["O", 0.9623, 0.3169, 0.9125], ["Ti", 0.494, 0.182, 0.6685], ["O", 0.92, 0.3355, 0.7635], ["O", 0.645, 0.6548, 0.6912], ["Ti", 0.0613, 0.0382, 0.8851], ["N", 0.3341, 0.1586, 0.6415], ["O", 0.9986, 0.9929, 0.9636], ["O", 0.7214, 0.0453, 0.7463], ["Ti", 0.5935, 0.1744, 0.9303], ["O", 0.2541, 0.9365, 0.8019], ["N", 0.6489, 0.1675, 0.6914], ["Zn", 0.7317, 0.5902, 0.7253], ["O", 0.5123, 0.3416, 0.686], ["O", 0.4954, 0.8302, 0.69], ["Ti", 0.2887, 0.9735, 0.7323], ["Ti", 0.5759, 0.9312, 0.7744], ["O", 0.1444, 0.2135, 0.9042], ["O", 0.3227, 0.0247, 0.6912], ["Zn", 0.7326, 0.3252, 0.7774], ["Zn", 0.4049, 0.4466, 0.7968], ["O", 0.4972, 0.0055, 0.64], ["Zn", 0.3278, 0.3268, 0.6643], ["N", 0.8614, 0.5391, 0.6995], ["N", 0.6524, 0.8162, 0.6408], ["N", 0.2533, 0.5417, 0.9066], ["Zn", 0.8411, 0.0938, 0.9251], ["O", 0.3171, 0.1265, 0.7518], ["O", 0.9803, 0.5983, 0.916], ["N", 0.4134, 0.2706, 0.8137], ["O", 0.0969, 0.8344, 0.7411], ["N", 0.8642, 0.9636, 0.8984], ["Zn", 0.2034, 0.2065, 0.7649], ["Zn", 0.9269, 0.4511, 0.8337], ["Zn", 0.6723, 0.5106, 0.6637], ["Zn", 0.1066, 0.2856, 0.8257], ["O", 0.2644, 0.3662, 0.8556], ["O", 0.3425, 0.5569, 0.6937], ["Zn", 0.9861, 0.8092, 0.9406], ["Ti", 0.8693, 0.9299, 0.821], ["O", 0.4891, 0.5071, 0.963], ["Zn", 0.1783, 0.6686, 0.9333], ["O", 0.6489, 0.8351, 0.9627]]}, "structure_after_r2scan": {"lattice_angstrom": [[9.228, 5.328, 0.0], [-9.228, 5.328, 0.0], [0.0, 0.0, 45.37]], "sites_fractional": [["Si", 0.0016, 0.4997, 0.6053], ["Si", 0.1671, 0.8345, 0.6036], ["Si", 0.0017, 0.0009, 0.6036], ["Si", 0.1677, 0.3334, 0.6048], ["Si", 0.3365, 0.6668, 0.6038], ["Si", 0.3338, 0.1644, 0.6041], ["Si", 0.4997, 0.4991, 0.6036], ["Si", 0.667, 0.8285, 0.6038], ["Si", 0.4999, 0.9994, 0.6029], ["Si", 0.6661, 0.3302, 0.6036], ["Si", 0.8356, 0.6653, 0.6048], ["Si", 0.84, 0.1723, 0.604], ["C", 0.1688, 0.6677, 0.5908], ["C", 0.3339, 0.9991, 0.5896], ["C", 0.1681, 0.1675, 0.5904], ["C", 0.3338, 0.4992, 0.5903], ["C", 0.5011, 0.8332, 0.5898], ["C", 0.5002, 0.3326, 0.5904], ["C", 0.6677, 0.6632, 0.59], ["C", 0.8343, 0.9999, 0.5906], ["C", 0.6683, 0.1658, 0.5901], ["C", 0.8336, 0.4974, 0.5906], ["C", 0.0003, 0.8334, 0.5902], ["C", 0.0047, 0.3366, 0.5899], ["Si", 0.1666, 0.6664, 0.5489], ["Si", 0.3332, 0.9998, 0.5483], ["Si", 0.167, 0.167, 0.5488], ["Si", 0.3331, 0.4996, 0.5487], ["Si", 0.5002, 0.8333, 0.5484], ["Si", 0.5, 0.3333, 0.5487], ["Si", 0.667, 0.6659, 0.5486], ["Si", 0.8335, 0.0001, 0.5488], ["Si", 0.6671, 0.1665, 0.5485], ["Si", 0.8334, 0.4995, 0.5489], ["Si", 0.9998, 0.8333, 0.5487], ["Si", 0.001, 0.3341, 0.5486], ["C", 0.1667, 0.5, 0.5348], ["C", 0.3333, 0.8333, 0.5348], ["C", 0.1667, 1.0, 0.5348], ["C", 0.3333, 0.3333, 0.5348], ["C", 0.5, 0.6667, 0.5348], ["C", 0.5, 0.1667, 0.5348], ["C", 0.6667, 0.5, 0.5348], ["C", 0.8333, 0.8333, 0.5348], ["C", 0.6667, 1.0, 0.5348], ["C", 0.8333, 0.3333, 0.5348], ["C", 0.0, 0.6667, 0.5348], ["C", 0.0, 0.1667, 0.5348], ["Si", 0.1667, 0.5, 0.493], ["Si", 0.3333, 0.8333, 0.493], ["Si", 0.1667, 1.0, 0.493], ["Si", 0.3333, 0.3333, 0.493], ["Si", 0.5, 0.6667, 0.493], ["Si", 0.5, 0.1667, 0.493], ["Si", 0.6667, 0.5, 0.493], ["Si", 0.8333, 0.8333, 0.493], ["Si", 0.6667, 1.0, 0.493], ["Si", 0.8333, 0.3333, 0.493], ["Si", 0.0, 0.6667, 0.493], ["Si", 0.0, 0.1667, 0.493], ["C", 0.1667, 0.6667, 0.4791], ["C", 0.3333, 0.0, 0.4791], ["C", 0.1667, 0.1667, 0.4791], ["C", 0.3333, 0.5, 0.4791], ["C", 0.5, 0.8333, 0.4791], ["C", 0.5, 0.3333, 0.4791], ["C", 0.6667, 0.6667, 0.4791], ["C", 0.8333, 0.0, 0.4791], ["C", 0.6667, 0.1667, 0.4791], ["C", 0.8333, 0.5, 0.4791], ["C", 0.0, 0.8333, 0.4791], ["C", 0.0, 0.3333, 0.4791], ["Si", 0.1667, 0.6667, 0.4375], ["Si", 0.3333, 0.0, 0.4375], ["Si", 0.1667, 0.1667, 0.4375], ["Si", 0.3333, 0.5, 0.4375], ["Si", 0.5, 0.8333, 0.4375], ["Si", 0.5, 0.3333, 0.4375], ["Si", 0.6667, 0.6667, 0.4375], ["Si", 0.8333, 0.0, 0.4375], ["Si", 0.6667, 0.1667, 0.4375], ["Si", 0.8333, 0.5, 0.4375], ["Si", 0.0, 0.8333, 0.4375], ["Si", 0.0, 0.3333, 0.4375], ["C", 1.0, 0.5, 0.4238], ["C", 0.1667, 0.8333, 0.4238], ["C", 0.0, 0.0, 0.4238], ["C", 0.1667, 0.3333, 0.4238], ["C", 0.3333, 0.6667, 0.4238], ["C", 0.3333, 0.1667, 0.4238], ["C", 0.5, 0.5, 0.4238], ["C", 0.6667, 0.8333, 0.4238], ["C", 0.5, 1.0, 0.4238], ["C", 0.6667, 0.3333, 0.4238], ["C", 0.8333, 0.6667, 0.4238], ["C", 0.8333, 0.1667, 0.4238], ["Si", 1.0, 0.5, 0.382], ["Si", 0.1667, 0.8333, 0.382], ["Si", 0.0, 0.0, 0.382], ["Si", 0.1667, 0.3333, 0.382], ["Si", 0.3333, 0.6667, 0.382], ["Si", 0.3333, 0.1667, 0.382], ["Si", 0.5, 0.5, 0.382], ["Si", 0.6667, 0.8333, 0.382], ["Si", 0.5, 1.0, 0.382], ["Si", 0.6667, 0.3333, 0.382], ["Si", 0.8333, 0.6667, 0.382], ["Si", 0.8333, 0.1667, 0.382], ["C", 0.1667, 0.6667, 0.3681], ["C", 0.3333, 0.0, 0.3681], ["C", 0.1667, 0.1667, 0.3681], ["C", 0.3333, 0.5, 0.3681], ["C", 0.5, 0.8333, 0.3681], ["C", 0.5, 0.3333, 0.3681], ["C", 0.6667, 0.6667, 0.3681], ["C", 0.8333, 0.0, 0.3681], ["C", 0.6667, 0.1667, 0.3681], ["C", 0.8333, 0.5, 0.3681], ["C", 0.0, 0.8333, 0.3681], ["C", 0.0, 0.3333, 0.3681], ["H", 0.1667, 0.6667, 0.3445], ["H", 0.3333, 0.0, 0.3445], ["H", 0.1667, 0.1667, 0.3445], ["H", 0.3333, 0.5, 0.3445], ["H", 0.5, 0.8333, 0.3445], ["H", 0.5, 0.3333, 0.3445], ["H", 0.6667, 0.6667, 0.3445], ["H", 0.8333, 0.0, 0.3445], ["H", 0.6667, 0.1667, 0.3445], ["H", 0.8333, 0.5, 0.3445], ["H", 0.0, 0.8333, 0.3445], ["H", 0.0, 0.3333, 0.3445], ["Si", 0.9998, 0.4999, 0.0003], ["Si", 0.1664, 0.8335, 0.0004], ["Si", 0.9983, 0.002, 0.9997], ["Si", 0.1661, 0.336, 0.0007], ["Si", 0.332, 0.6691, 0.9999], ["Si", 0.33, 0.1659, 0.9998], ["Si", 0.4966, 0.4991, 0.0], ["Si", 0.6637, 0.8343, 0.9991], ["Si", 0.4994, 0.0045, 0.0006], ["Si", 0.6635, 0.3314, 0.999], ["Si", 0.8349, 0.6682, 0.0], ["Si", 0.8324, 0.1708, 0.9977], ["C", 0.1654, 0.667, 0.0142], ["C", 0.3314, 0.0004, 0.0143], ["C", 0.1642, 0.1674, 0.0142], ["C", 0.3324, 0.5024, 0.0143], ["C", 0.4986, 0.8353, 0.0136], ["C", 0.4971, 0.3327, 0.0136], ["C", 0.6656, 0.667, 0.0133], ["C", 0.8305, 0.001, 0.0126], ["C", 0.6664, 0.1675, 0.0142], ["C", 0.8312, 0.4994, 0.0133], ["C", 0.9997, 0.835, 0.0138], ["C", 0.998, 0.3329, 0.014], ["Si", 0.1668, 0.6669, 0.0555], ["Si", 0.3333, 0.0004, 0.0555], ["Si", 0.1664, 0.1669, 0.0554], ["Si", 0.3334, 0.5008, 0.0555], ["Si", 0.5002, 0.834, 0.0552], ["Si", 0.4998, 0.3333, 0.0551], ["Si", 0.6668, 0.667, 0.055], ["Si", 0.8329, 0.0008, 0.0547], ["Si", 0.6674, 0.1672, 0.0552], ["Si", 0.833, 0.4998, 0.055], ["Si", 0.0003, 0.834, 0.0553], ["Si", 0.9995, 0.333, 0.0552], ["C", 0.1667, 0.5, 0.0693], ["C", 0.3333, 0.8333, 0.0693], ["C", 0.1667, 1.0, 0.0693], ["C", 0.3333, 0.3333, 0.0693], ["C", 0.5, 0.6667, 0.0693], ["C", 0.5, 0.1667, 0.0693], ["C", 0.6667, 0.5, 0.0693], ["C", 0.8333, 0.8333, 0.0693], ["C", 0.6667, 1.0, 0.0693], ["C", 0.8333, 0.3333, 0.0693], ["C", 0.0, 0.6667, 0.0693], ["C", 0.0, 0.1667, 0.0693], ["Si", 0.1667, 0.5, 0.111], ["Si", 0.3333, 0.8333, 0.111], ["Si", 0.1667, 1.0, 0.111], ["Si", 0.3333, 0.3333, 0.111], ["Si", 0.5, 0.6667, 0.111], ["Si", 0.5, 0.1667, 0.111], ["Si", 0.6667, 0.5, 0.111], ["Si", 0.8333, 0.8333, 0.111], ["Si", 0.6667, 1.0, 0.111], ["Si", 0.8333, 0.3333, 0.111], ["Si", 0.0, 0.6667, 0.111], ["Si", 0.0, 0.1667, 0.111], ["C", 0.1667, 0.6667, 0.1249], ["C", 0.3333, 0.0, 0.1249], ["C", 0.1667, 0.1667, 0.1249], ["C", 0.3333, 0.5, 0.1249], ["C", 0.5, 0.8333, 0.1249], ["C", 0.5, 0.3333, 0.1249], ["C", 0.6667, 0.6667, 0.1249], ["C", 0.8333, 0.0, 0.1249], ["C", 0.6667, 0.1667, 0.1249], ["C", 0.8333, 0.5, 0.1249], ["C", 0.0, 0.8333, 0.1249], ["C", 0.0, 0.3333, 0.1249], ["Si", 0.1667, 0.6667, 0.1665], ["Si", 0.3333, 0.0, 0.1665], ["Si", 0.1667, 0.1667, 0.1665], ["Si", 0.3333, 0.5, 0.1665], ["Si", 0.5, 0.8333, 0.1665], ["Si", 0.5, 0.3333, 0.1665], ["Si", 0.6667, 0.6667, 0.1665], ["Si", 0.8333, 0.0, 0.1665], ["Si", 0.6667, 0.1667, 0.1665], ["Si", 0.8333, 0.5, 0.1665], ["Si", 0.0, 0.8333, 0.1665], ["Si", 0.0, 0.3333, 0.1665], ["C", 1.0, 0.5, 0.1802], ["C", 0.1667, 0.8333, 0.1802], ["C", 0.0, 0.0, 0.1802], ["C", 0.1667, 0.3333, 0.1802], ["C", 0.3333, 0.6667, 0.1802], ["C", 0.3333, 0.1667, 0.1802], ["C", 0.5, 0.5, 0.1802], ["C", 0.6667, 0.8333, 0.1802], ["C", 0.5, 1.0, 0.1802], ["C", 0.6667, 0.3333, 0.1802], ["C", 0.8333, 0.6667, 0.1802], ["C", 0.8333, 0.1667, 0.1802], ["Si", 1.0, 0.5, 0.222], ["Si", 0.1667, 0.8333, 0.222], ["Si", 0.0, 0.0, 0.222], ["Si", 0.1667, 0.3333, 0.222], ["Si", 0.3333, 0.6667, 0.222], ["Si", 0.3333, 0.1667, 0.222], ["Si", 0.5, 0.5, 0.222], ["Si", 0.6667, 0.8333, 0.222], ["Si", 0.5, 1.0, 0.222], ["Si", 0.6667, 0.3333, 0.222], ["Si", 0.8333, 0.6667, 0.222], ["Si", 0.8333, 0.1667, 0.222], ["C", 0.1667, 0.6667, 0.2359], ["C", 0.3333, 0.0, 0.2359], ["C", 0.1667, 0.1667, 0.2359], ["C", 0.3333, 0.5, 0.2359], ["C", 0.5, 0.8333, 0.2359], ["C", 0.5, 0.3333, 0.2359], ["C", 0.6667, 0.6667, 0.2359], ["C", 0.8333, 0.0, 0.2359], ["C", 0.6667, 0.1667, 0.2359], ["C", 0.8333, 0.5, 0.2359], ["C", 0.0, 0.8333, 0.2359], ["C", 0.0, 0.3333, 0.2359], ["H", 0.1667, 0.6667, 0.2595], ["H", 0.3333, 0.0, 0.2595], ["H", 0.1667, 0.1667, 0.2595], ["H", 0.3333, 0.5, 0.2595], ["H", 0.5, 0.8333, 0.2595], ["H", 0.5, 0.3333, 0.2595], ["H", 0.6667, 0.6667, 0.2595], ["H", 0.8333, 0.0, 0.2595], ["H", 0.6667, 0.1667, 0.2595], ["H", 0.8333, 0.5, 0.2595], ["H", 0.0, 0.8333, 0.2595], ["H", 0.0, 0.3333, 0.2595], ["Zn", 0.6275, 0.2699, 0.7204], ["N", 0.2069, 0.572, 0.7428], ["O", 0.9908, 0.8783, 0.7929], ["O", 0.4291, 0.8853, 0.7365], ["Zn", 0.685, 0.0036, 0.6531], ["O", 0.7946, 0.7197, 0.7492], ["O", 0.7636, 0.3387, 0.9116], ["O", 0.8295, 0.1812, 0.962], ["O", 0.1322, 0.9169, 0.9117], ["O", 0.6611, 0.0387, 0.9168], ["Zn", 0.6032, 0.9185, 0.8389], ["Ti", 0.1584, 0.0036, 0.6675], ["N", 0.2193, 0.3306, 0.7848], ["N", 0.7404, 0.9357, 0.8065], ["Zn", 0.3135, 0.0026, 0.9384], ["O", 0.5852, 0.3965, 0.8641], ["Ti", 0.3983, 0.2523, 0.855], ["O", 0.1678, 0.3334, 0.6416], ["Ti", 0.992, 0.6563, 0.6675], ["O", 0.495, 0.0105, 0.9645], ["O", 0.1669, 0.8411, 0.6399], ["O", 0.4494, 0.7975, 0.8034], ["O", 0.6913, 0.6278, 0.9071], ["Ti", 0.1281, 0.4443, 0.774], ["O", 0.1538, 0.1546, 0.6859], ["Ti", 0.947, 0.4122, 0.9277], ["N", 0.0075, 0.5067, 0.6433], ["O", 1.0, 0.3012, 0.6966], ["O", 0.6766, 0.3985, 0.7506], ["O", 0.6534, 0.3159, 0.9638], ["Zn", 0.8253, 0.8251, 0.667], ["O", 0.5175, 0.0426, 0.8443], ["Ti", 0.982, 0.162, 0.6712], ["O", 0.028, 0.0542, 0.744], ["Zn", 0.6224, 0.6233, 0.7747], ["Zn", 0.1771, 0.5098, 0.6658], ["O", 0.1735, 0.3406, 0.9649], ["O", 0.1814, 0.6911, 0.6875], ["N", 0.8135, 0.9998, 0.6889], ["Ti", 0.2691, 0.7512, 0.8155], ["O", 0.5306, 0.7199, 0.7522], ["O", 0.4942, 0.4986, 0.6406], ["O", 0.0265, 0.0629, 0.8433], ["Ti", 0.1623, 0.3546, 0.8848], ["O", 0.4689, 0.1393, 0.9114], ["O", 0.3463, 0.668, 0.64], ["Zn", 0.663, 0.6589, 0.9468], ["O", 0.3591, 0.8338, 0.9129], ["O", 0.2801, 0.758, 0.8542], ["N", 0.8538, 0.185, 0.6416], ["Ti", 0.3869, 0.6807, 0.7257], ["O", 0.165, 0.8308, 0.9642], ["Ti", 0.9779, 0.8673, 0.7537], ["O", 0.3326, 0.6729, 0.9636], ["O", 0.805, 0.4196, 0.813], ["Zn", 0.5177, 0.8644, 0.9395], ["O", 0.8388, 0.6772, 0.9638], ["Zn", 0.1643, 0.1771, 0.9452], ["Zn", 0.6857, 0.4521, 0.8997], ["Ti", 0.5218, 0.6617, 0.6682], ["O", 0.0571, 0.3556, 0.8506], ["O", 0.8179, 0.7586, 0.8474], ["Zn", 0.9388, 0.1722, 0.7349], ["O", 0.2708, 0.0583, 0.8634], ["Zn", 0.3788, 0.9652, 0.8794], ["Zn", 0.3389, 0.8314, 0.6629], ["Zn", 0.8484, 0.3378, 0.6695], ["O", 0.5998, 0.0971, 0.7844], ["O", 0.0141, 0.8438, 0.6859], ["N", 0.8427, 0.6609, 0.6425], ["O", 0.6548, 0.3172, 0.6402], ["Ti", 0.7389, 0.781, 0.882], ["O", 0.5805, 0.7979, 0.8719], ["Ti", 0.6498, 0.9856, 0.7098], ["Zn", 0.6493, 0.4443, 0.8227], ["Zn", 0.3699, 0.6944, 0.8835], ["O", 0.0085, 0.0073, 0.6402], ["O", 0.1259, 0.5612, 0.8042], ["O", 0.0088, 0.5032, 0.9648], ["Zn", 0.0531, 0.5768, 0.7216], ["O", 0.3155, 0.1544, 0.9641], ["Zn", 0.33, 0.5034, 0.9429], ["Ti", 0.4533, 0.0777, 0.8096], ["O", 0.998, 0.2853, 0.9112], ["Ti", 0.4918, 0.1705, 0.6665], ["O", 0.9415, 0.3148, 0.7638], ["O", 0.6544, 0.642, 0.6904], ["Ti", 0.0886, 0.0183, 0.8851], ["N", 0.3368, 0.1563, 0.6418], ["O", 0.0001, 0.0042, 0.9634], ["O", 0.7367, 0.0226, 0.7461], ["Ti", 0.6224, 0.1717, 0.9333], ["O", 0.2753, 0.9158, 0.8027], ["N", 0.6406, 0.1428, 0.6928], ["Zn", 0.7546, 0.5644, 0.7224], ["O", 0.5154, 0.3258, 0.6881], ["O", 0.5031, 0.8119, 0.6904], ["Ti", 0.2962, 0.944, 0.73], ["Ti", 0.6106, 0.9205, 0.7778], ["O", 0.1803, 0.1952, 0.9029], ["O", 0.3241, 0.006, 0.6893], ["Zn", 0.7591, 0.3106, 0.7767], ["Zn", 0.4217, 0.4096, 0.7966], ["O", 0.4988, 0.0017, 0.6399], ["Zn", 0.3303, 0.3247, 0.6661], ["N", 0.8764, 0.517, 0.6971], ["N", 0.6564, 0.8139, 0.6411], ["N", 0.2943, 0.5146, 0.9026], ["Zn", 0.8556, 0.0777, 0.924], ["O", 0.3388, 0.1049, 0.7485], ["O", 0.0315, 0.5766, 0.9092], ["N", 0.4432, 0.2484, 0.8144], ["O", 0.1089, 0.8102, 0.7411], ["N", 0.8899, 0.9423, 0.8998], ["Zn", 0.2217, 0.1836, 0.7605], ["Zn", 0.9571, 0.4306, 0.8329], ["Zn", 0.6745, 0.4974, 0.6625], ["Zn", 0.1291, 0.256, 0.8239], ["O", 0.2934, 0.3411, 0.8527], ["O", 0.3511, 0.5366, 0.6916], ["Zn", 0.9886, 0.8344, 0.9418], ["Ti", 0.8934, 0.9112, 0.8218], ["O", 0.4908, 0.5024, 0.9639], ["Zn", 0.1875, 0.6958, 0.936], ["O", 0.6524, 0.8251, 0.9626]]}, "definitions": "The barrier for holes is the channel's valence edge less the insulator's, and that for electrons is the insulator's conduction edge less the channel's. By our own rule, the glass's valence edge passes over one filled level for every 20 anions, which in oxides usually puts it 0.2 to 0.7 eV under the highest, and with nitrogen can put it further. Its conduction edge passes over up to as many empty levels that are spread over fewer than ten atoms.", "run_times": ["r²SCAN and HSE06 on the channel's crystal (8 atoms): 8 s on 16 vCPUs (Intel Xeon).", "melt, quench and vibrations of the glass with PET-MAD, 6 runs (125 atoms): 2,116 to 4,149 s each on 4 vCPUs (AMD EPYC).", "r²SCAN relaxation of the glass in the DFT code, 6 runs (125 atoms): 330 to 1,389 s each on 16 vCPUs (AMD EPYC, Intel Xeon).", "levels of the glass in the DFT code, once with HSE06 and twice with dielectric-dependent PBE0, 6 runs (125 atoms): 456 to 1,159 s each on 16 vCPUs (AMD EPYC, Intel Xeon).", "melt and quench of the insulator on the channel with PET-MAD, 10 runs (293 atoms): 778 to 2,453 s each on 16 vCPUs (AMD EPYC, Intel Xeon).", "r²SCAN relaxation of the stack in the DFT code, 10 runs (389 atoms): 245 to 793 s each on 16 vCPUs (AMD EPYC, Intel Xeon)."]}